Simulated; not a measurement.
{"formula": "BaSrSn4", "space_group": "P2/m", "property": "optical response and colour of a metal", "method": {"name": "r²SCAN", "program": "dft", "known_error": "In our tests on 21 metals, its reflectance near 633 nm missed the measured one by 4 percentage points in the median, but by 19 to 28 in copper, TiN and AuAl₂, and in an earlier test by 38 in VN."}, "notes": ["The spectrum is that of independent particles, without local fields or spin–orbit coupling. The free electrons' damping isn't calculated, but taken as 0.1 eV. The transitions between bands are smeared by 0.1 eV, and their lifetimes, which would smooth peaks and dips, are left out.", "A reflectance is a flat surface's at normal incidence, and the colour is that of its mirror reflection in daylight. They and ε are means over polarisations. The film is free-standing and has that mean ε, and the sunlight is AM1.5G. The sphere is far smaller than the wavelength, and a value for a range is a mean over photon energy."], "values": {"unscreened_plasma_energy_of_free_electrons_eV": null, "polarisation_of_plasmon_and_onset": "none, as they are those of the mean ε", "lowest_plasmon_eV": null, "interband_onset_eV": null, "reflectance_percent": {"450 nm": 52, "550 nm": 50, "633 nm": 49, "650 nm": 49}, "permittivity_at_633_nm": {"ε1": 15, "ε2": 20}, "interband_ε2": {"0.5 eV": 14, "0.75 eV": 10, "1 eV": 10, "1.25 eV": 10, "1.5 eV": 13, "2 eV": 20, "3 eV": 20, "5 eV": 5.8}, "colour_CIELAB": {"L*": 76, "a*": -1, "b*": -2, "C*": 2}, "sunlight_absorbed_by_an_opaque_piece_percent": 53, "daylight_through_a_10_nm_film_percent": 19, "width_of_hyperbolic_range_eV": 0.0, "absorption_of_a_small_sphere_in_water_um2_per_um3": {"400 to 700 nm": 9.6, "700 to 1350 nm": 2.6}, "mean_interband_ε2_from_800_to_2500_nm": 11}, "structure": {"cell": {"a": 5.547, "b": 4.646, "c": 8.037, "beta": 90.16}, "sites": [["Ba", "1a", 0, 0, 0], ["Sr", "1f", 0, 0.5, 0.5], ["Sn", "2m", 0.3804, 0, 0.6608], ["Sn", "2n", 0.4039, 0.5, 0.172]], "relaxed_in": "r²SCAN", "starting_structure": "a guess, made by putting other elements into another crystal's structure, and relaxing or resizing it with learned potentials"}, "ground_state": {"method": "r²SCAN", "program": "dft", "energy_above_hull_meV_per_atom": 6, "magnetic_order": "none"}, "notes_on_the_results": {"notes": ["In this method it is a semimetal, whose few free carriers depend on how the Fermi level is smeared. Their plasma energy comes out about 1.1 eV (1.3 along c, 1.2 along b and 0.7 along a), which is too rough to count as a value, and the plasmon gets none either.", "Up to 8 eV, the mean ε₂ of the transitions between bands has local peaks of 15 at 0.4 eV and 23 at 2.5 eV. It is already over 1 at 0.3 eV, the lowest energy that is looked at, so no onset is given.", "At 633 nm, depending on the polarisation, the reflectance runs from 47 to 50%, a contrast of 3 points.", "The absorption of a small sphere of it in water has no strong, clear peak between 0.5 and 5 eV, but rises to 86 μm² per μm³ by 5 eV. The sphere's plasmon needs ε₁ near −3.5 and a small ε₂.", "From 2.81 eV to 3.89 eV, ε₁ is negative for one polarisation and positive for another. But to count as hyperbolic it has to be larger in size than ε₂ in both, and no such range is 0.05 eV wide. Within that stretch it comes nearest at 3.36 eV, where ε is −10 + 20i along c and 3.6 + 13i along a."]}, "run_times": {"this_property": ["r²SCAN single point with independent-particle optics (6 atoms, 168 k-points, 105 bands, k·p interpolation between the k-points): 85 s on 4 vCPUs (AMD EPYC)."]}}